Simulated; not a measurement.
{"formula": "Cd4SeS3", "space_group": "Pmn2_1", "property": "point defect", "of": {"defect": "interstitial Se"}, "method": {"name": "HSE06 supercell at one k-point, with the atoms held where r²SCAN+rVV10 left them after a search in PBEsol, and corrected for its size", "program": "VASP 6.6.1, with our DFT code for the band gap and the permittivities, and pydefect 0.10.1 for the correction"}, "notes": ["Charges from +4 to −2 were calculated, in a supercell of 48 atoms whose images lie 9.9 Å apart. There, at one mean-value k-point, away from Γ, VASP relaxed 32 defect structures with PBEsol, and then, with r²SCAN+rVV10, the best at each charge that the defect held. A relaxation stops, often at its first step in the second functional, once it is predicted to gain under 4 meV more in the first or 8 meV in the second, and that gain is counted. One that runs out of steps may have up to 50 meV left. The size correction (after Kumagai and Oba) uses a static permittivity of 8.8 to 9.4 by axis.", "Each charge's spin was chosen at a k-point that splits degenerate levels, and in PBEsol unless another came close there, so a higher one may be the true one. Only its likeliest places were calculated, so a lower one may have been missed. Only the nearest neighbours are listed, so longer bonds may be left out.", "The remaining notes are on the crystal's structure and ground state.", "The gap in r²SCAN+rVV10 is typically 20 to 30% too narrow, by our tests."], "caution": "Some of these results are doubtful; see the notes after them.", "structure": {"cell": {"a": 8.371, "b": 7.25, "c": 6.812}, "sites": [["Cd", "2a", 0, 0.163, 0], ["Cd", "2a", 0, 0.8217, 0.4838], ["Cd", "4b", 0.2439, 0.6624, 0.9828], ["Se", "2a", 0, 0.1649, 0.6116], ["S", "2a", 0, 0.8295, 0.1113], ["S", "4b", 0.2491, 0.3342, 0.1104]], "relaxed_in": "r²SCAN+rVV10", "starting_structure": "a calculated one from the Alexandria database"}, "values": {"host_band_gap_eV": 2.04, "stable_charges": [2, 1, 0], "transition_levels": [{"charges": "+2/+1", "above_valence_band_eV": 0.44, "below_conduction_band_eV": 1.6}, {"charges": "+1/0", "above_valence_band_eV": 0.63, "below_conduction_band_eV": 1.42}]}, "ground_state": {"method": "r²SCAN+rVV10", "program": "our DFT code", "energy_above_hull_meV_per_atom": 2, "magnetic_order": "none"}, "notes_on_the_results": {"notes": ["VASP then ran HSE06 on three of the defect's structures and on the perfect cell, with the atoms held. Those are the states that were stable in r²SCAN or might become so, and the hybrid hasn't tested any other charge. The valence-band top is the perfect cell's highest level, moved by r²SCAN's step from its k-point to the true top, and the gap of 2.0 eV is HSE06's by our DFT code.", "As the Fermi level rises through the gap, the defect's charge goes from +2 to +1, then 0. (+2/+1) lies 0.44 eV above the valence-band top and 1.60 eV below the conduction-band bottom. (+1/0) lies 0.63 eV above the valence-band top and 1.42 eV below the conduction-band bottom. No negative state was found to be stable in the gap.", "Counting from the valence-band top, the study from r²SCAN+rVV10's energies, in the same gap, has (+2/+1) at 0.26 eV; (+1/0) at 0.61 eV.", "At a charge of 0, it has 1 Se at 2.38 Å and 2 Cd at 2.60 to 2.69 Å, and one Se atom has moved 1.3 Å away from it. At a charge of +1, with one unpaired electron and 79% of the atoms' spin on two Se, it has 1 Se at 2.32 Å and 1 Cd at 2.67 Å, and one Se atom has moved 1.3 Å away from it. At a charge of +2, it has 1 S at 2.28 Å, 1 Se at 2.35 Å and 1 Cd at 2.75 Å, and one Se atom has moved 1.1 Å off its site.", "The charge +1 is stable by only 0.10 eV, which is within this method's error, so it may not be stable at all."], "on_the_method": {"known_error": "This sort of defect wasn't checked systematically, but donors' levels deeper than 0.1 eV were 0.3 eV from measured ones on average, and anion vacancies' 0.5 eV."}}, "run_times": {"this_property": ["Our DFT code, r²SCAN single point, 2 runs (16 atoms): 15 s (24 k-points) and 40 s (96 k-points) on 4 vCPUs (AMD EPYC).", "Our DFT code, r²SCAN single point with band energies (16 atoms, 24 k-points, bands at 72 k-points): 18 s on 16 vCPUs (AMD EPYC).", "Our DFT code, r²SCAN single point with band energies (16 atoms, 24 k-points, bands at 5 k-points): 21 s on 4 vCPUs (AMD EPYC).", "Our DFT code, HSE06 single point (16 atoms, 36 k-points): 2.8 min on 16 vCPUs (AMD EPYC).", "Our DFT code, r²SCAN single point with band energies (16 atoms, 54 k-points, bands at 4 k-points): 33 s on 4 vCPUs (Intel Xeon Platinum 8259CL).", "Our DFT code, r²SCAN DFPT Γ-point phonons, permittivity and Born charges with their ground state (16 atoms, 36 k-points, 100-point k-mesh for the density and further k-points of its own for the field's response): 7.2 min on 4 vCPUs (Intel Xeon 6975P-C).", "pydefect, finite-size charge corrections, 32 runs: 2 to 3 s each on 4 vCPUs, summing to 74 s.", "Its runs, timed or not, include those on the perfect crystal, and the semilocal search for the defect's structures."]}}